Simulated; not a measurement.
{"film": "amorphous In–Ga oxide (In:Ga = 1:1)", "defect": "one N in place of an O", "series": "N atoms in place of O in amorphous In–Ga oxide (In:Ga = 1:1), from site to site", "method": "Plane-wave PAW DFT in our DFT code, at the one k-point (¼, ¼, ¼) and at the film's own fixed lattice. r²SCAN found the structures, with the middle of a smooth cutoff at 330 eV in the searches and then at 540 eV. HSE06, DD-PBE0 and HISS are single points at those structures, at 510 eV. DD-PBE0 has 1/ε∞ = 0.275 of exact exchange, by the film's calculated ε∞, and HISS is a double range-separated hybrid. An even number of electrons was relaxed without spin, and then tested for a lower magnetic state in r²SCAN, but not in the hybrids. \"HSE06, relaxed\" is no single point, but has each structure converged again in HSE06. At each charge DFT relaxed starting structures about the site. Where a first round of those gave a form of the wanted sort, with an even number of electrons, a learned potential proposed more. The lowest form of that sort was taken, which needn't be the lowest in the cell. Where hops were searched, it then settled, step by step, into any lower minimum that it reaches with its charge kept, either over less than 0.2 eV or, if that minimum is no hop away, by a way no higher than its lowest hop. The film wasn't annealed about it. At −1 it's the ion N³⁻ at the chosen O's site, or within 2.5 Å of it. At 0 that N has one hole, and at +1 it's bonded to a neighbouring O, wherever the two then lie. A lone N with two holes, or one that is bonded to several O, wasn't searched. A single hole counts as trapped if two atoms have at least 0.45 of its spin in r²SCAN, by Hirshfeld's moments. r²SCAN tends to spread a hole, and to distort the film too little about it. It may find none where a hybrid would, and the hybrids' single points may bind one too weakly. That, or a missed form, would make the correlation energy U too low. A formation energy has the Fermi level at the same method's conduction edge, counts N from ½N₂ and O from ½O₂ at rest, and has Kumagai and Oba's correction for a charge's images. A level (q/q′) is the Fermi level at which those charges' lowest forms tie. Unless they say otherwise, levels are counted from the same method's conduction edge in the perfect cell, with its atoms at rest, so a positive one is in the band. The valence edge is that cell's highest filled level, and a level under it means that the holes would rather be in the band. Two charges' forms may lie at different places, and what is calculated from both then includes the energy of that move. The edges are from a 2×2×2 mesh through Γ. Electrons that spread over more than a quarter of the atoms are the band's, and give no value. Atoms' charges and spins, lengths and harmonic wavenumbers are r²SCAN's, the last with all but the defect's own atoms held. A free energy adds the ideal gases, those atoms' modes and an O₂'s spin states, less the chosen O's three modes for each O of the film that those atoms include or replace, and no other change in the film's vibrations or edges. To see whether the glass itself had relaxed, each of r²SCAN's forms was undone and relaxed, which can miss a gain. A form one hop away wasn't, and may include one. It's the end of a hop that was recorded, and others may end lower. In, Ga and Zn count as bonded to O, F or N within 2.65, 2.35 and 2.5 Å, and to Cl within 0.35 more. Two anions are bonded within 2.1 Å, or 2.3 with Cl. A metal's count of O leaves out an added O₂. Its bond to O is broken or made if it passes that length by 0.15 Å on both sides. Coordinates are in Å from the middle of the defect's anions, or from the O that has most of a lone hole, as are a form's distances to the chosen site and to other forms. The film's change leaves out any atom that is added or taken out, with its bonds.", "film's_making": "The film is modelled by 8 cubic, periodic and stoichiometric cells of 180 atoms, with no surface and no hydrogen of their own. A learned potential cooled each from a melt, at 10 K/ps from 1,900 to 700 K, at no pressure. r²SCAN relaxed the cells to zero pressure, though a cube keeps a shear stress of about 1 GPa, and aged them: it put a vacancy (neutral, and +2) or a proton at each O, or a hydride beside each metal atom, relaxed, undid that and relaxed again, and kept any form that was over 0.04 eV lower with no O–O or metal–metal bond. A wider search can still find lower ones. A sputtered or ALD film isn't made so, and its structure may differ.", "known_errors": "At 30 sites of ten such defects in three compositions, r²SCAN's search was repeated with up to twice the starts and other random shakes. Of their 55 forms, 51 kept their energy within 0.05 eV. The other four differed by 0.3 to 0.5 eV (20 to 35% of r²SCAN's mean gap), two each way, so a search can miss a lower form. In cells four times as large, relaxed again in r²SCAN at the lower cutoff and with no new search, 55 formation energies moved by 0.13 eV, and 39 levels by 0.12 (root mean squares; both about 9% of that gap). Those of charged added O, of two holes and of two trapped electrons moved by up to 0.5. At the same structures, 16 r²SCAN levels differed in VASP by 0.04 eV, and 47 formation energies by 0.08 (root mean squares; 3 and 6% of that gap). From each method's conduction edge, 27 two-electron levels of added O, and of N, F or Cl in an O's place, lay on average 0.60 eV higher in r²SCAN than in the RPA with G₀W₀'s edge, and 0.42 higher in HSE06 (20 and 14% of G₀W₀'s gap). DD-PBE0's and HISS's differed from the RPA's by 2 and 4% of it (root mean squares).", "lab_check": "No energy or level of this defect in an amorphous film was compared with a measurement, so those and their trends with composition are unchecked. In crystals, the enthalpies of making Zn₃N₂, GaN and InN from their metals' oxides and N₂, with O₂ given off, were compared with measured ones, at 298 K and with r²SCAN's harmonic modes. HSE06's were 8% too low (0.39 eV for each N; a root mean square), which misses our bar of 0.2 eV, DD-PBE0's 8%, r²SCAN's 6% and HISS's 3%. HSE06's changes between metals were off by 22% of the measured changes, within our bar of 50%. In crystalline ZnO, the (0/−1) level's depth under the conduction edge was compared with a measured optical threshold. HSE06's was 45% too shallow (0.95 eV), which misses our bar of 0.3 eV, r²SCAN's 72%, DD-PBE0's 30% and HISS's 27%, though a threshold can overstate a level's depth. There HSE06 puts most of the neutral form's hole on N, as is observed. The level's change between oxides is unchecked. HSE06's gap of amorphous InGaZnO₄ is 21% under measured ones, and DD-PBE0's and HISS's are 8 to 9% over.", "cell": {"atoms": "In36 Ga36 O108", "side_Å": 13.26, "film's_density_g/cm³": 6.02}, "site": "cell 7, site 87 (InGa2), an O that was chosen at random, apart from its cell's others", "that_O_in_the_perfect_film": {"its_metals_(and_how_many_O_each_has)": "Ga at 1.82 Å (4 O), In at 2.03 Å (5 O), Ga at 2.11 Å (5 O)", "Bader_charge_e": -1.31, "electron's_potential_energy_over_the_mean_at_O_eV": 0.22, "atoms_within_3.5_Å_of_it_xyz": "O 0.00 0.00 0.00; Ga 1.59 -0.15 0.88; In -0.59 -1.26 -1.48; Ga -0.07 2.05 0.48; O 1.64 1.67 1.22; O -1.42 2.19 -0.80; O -1.06 1.61 2.14; O 1.29 -1.02 2.47; O 1.37 2.24 -1.43; O 3.11 -0.35 -0.21; Ga -2.03 0.01 2.41; O -1.36 -1.73 2.28; O -2.51 -0.65 -2.03; O 1.15 -2.10 -2.31; O -0.18 0.08 -3.33; O 1.18 -3.08 0.66; In -0.31 2.16 -2.68; O -3.31 0.07 1.09"}, "cell's_gap_eV": {"r²SCAN": 1.74, "HSE06": 2.77, "DD-PBE0": 3.71, "HISS": 3.72, "HSE06, relaxed": 2.83}, "calculated_static_permittivity_in_the_correction": 12.9, "charges": [{"charge": "+1", "starting_structures": "33", "it_is": "N bonded to an O", "bonds": ["O–N at 1.528 Å"], "its_anions": [{"atom": "O", "its_metals_(and_how_many_O_each_has)": "In at 2.17 Å (5 O), In at 2.23 Å (6 O)", "Bader_charge_e": -0.9}, {"atom": "N", "its_metals_(and_how_many_O_each_has)": "Ga at 1.90 Å (3 O), Ga at 2.08 Å (4 O), In at 2.13 Å (4 O)", "Bader_charge_e": -0.92}], "from_the_chosen_site_Å": 1.37, "film's_change": {"furthest_move": "O by 1.10 Å", "move_over_0.5_Å": "3 O", "bonds_broken": "1 In–O and 2 Ga–O", "bonds_made": "1 In–O and 1 Ga–O"}, "atoms_within_3.5_Å_xyz": "O 0.37 0.44 -0.50; N -0.37 -0.44 0.50; Ga -0.83 1.34 1.49; Ga 0.94 -0.82 1.82; In -1.29 -1.98 -0.65; In -1.15 1.36 -1.75; O 0.98 1.04 2.14; O -2.17 1.50 0.16; In 2.59 0.48 -0.72; O 2.48 -1.16 0.80; O -1.12 -0.69 -2.55; O 0.46 -2.71 -1.64; O -0.29 3.24 1.00", "its_own_atoms'_wavenumbers_cm⁻¹": [773, 734, 529, 480, 284, 246], "highest_filled_Kohn–Sham_level,_where_it's_over_the_valence_edge_and_lies_at_the_defect,_from_the_conduction_edge_eV": {"HSE06": -2.6, "DD-PBE0": -3.53, "HISS": -3.52, "HSE06, relaxed": -2.57}, "formation_energy_eV": {"r²SCAN": 5.01, "HSE06": 5.11, "DD-PBE0": 5.55, "HISS": 5.71, "HSE06, relaxed": 5.12}, "of_which_the_images'_correction_in_r²SCAN_eV": 0.1, "to_add_for_a_free_energy_eV": {"against": "1 bar of N₂ and 0.2 bar of O₂"}}, {"charge": "0", "starting_structures": "8, of which 1 shared their charge with a band, or had no bond to hold it", "its_anions": [{"atom": "N", "its_metals_(and_how_many_O_each_has)": "Ga at 1.91 Å (3 O), Ga at 1.96 Å (3 O), In at 2.13 Å (4 O)", "Bader_charge_e": -1.16, "spin": 0.78}], "atoms_with_at_least_0.1_of_the_hole's_spin": [{"atom": "N", "its_metals_(and_how_many_O_each_has)": "Ga at 1.91 Å (3 O), Ga at 1.96 Å (3 O), In at 2.13 Å (4 O)", "Bader_charge_e": -1.16, "spin": 0.78, "is_the_defect's_own_atom": true}], "from_the_chosen_site_Å": 0.55, "film's_change": {"furthest_move": "O by 1.71 Å", "move_over_0.5_Å": "2 O and 2 Ga", "bonds_broken": "1 In–O and 1 Ga–O", "bonds_made": "1 In–O and 2 Ga–O"}, "atoms_within_3.5_Å_xyz": "N 0.00 0.00 0.00; Ga 1.79 0.21 0.63; Ga -1.25 0.11 1.50; In -0.38 -0.99 -1.84; O 1.71 2.02 1.01; O -1.01 -1.60 2.12; O 1.64 -0.76 2.20; O -0.87 2.51 -1.10; O -2.89 0.32 0.70; Ga 0.28 2.99 0.31; O 1.50 -2.81 0.43; O -0.91 -2.95 -1.20; O -2.24 -0.31 -2.43; Ga 0.68 -2.48 2.11; O 3.33 0.03 -0.44; O -0.97 0.96 3.08; O 1.41 -1.78 -2.57; Ga -3.28 0.29 -1.11", "formation_energy_eV": {"r²SCAN": 4.54, "HSE06": 4.62, "DD-PBE0": 4.6, "HISS": 4.62, "HSE06, relaxed": 4.61}}, {"charge": "−1", "starting_structures": "34", "it_is": "a nitride ion", "its_anions": [{"atom": "N", "its_metals_(and_how_many_O_each_has)": "Ga at 1.88 Å (3 O), Ga at 1.91 Å (3 O), In at 2.09 Å (4 O), Ga at 2.28 Å (4 O)", "Bader_charge_e": -1.6}], "from_the_chosen_site_Å": 0.42, "film's_change": {"furthest_move": "O by 1.70 Å", "move_over_0.5_Å": "2 O, 1 Ga and 1 In", "bonds_broken": "1 In–O and 1 Ga–O", "bonds_made": "1 In–O and 2 Ga–O"}, "atoms_within_3.5_Å_xyz": "N 0.00 0.00 0.00; Ga 1.75 -0.17 0.67; Ga -1.21 -0.27 1.45; In -0.35 -1.26 -1.64; Ga 0.23 2.26 0.15; O 1.84 1.64 1.02; O -1.00 2.35 -1.29; O -2.90 -0.12 0.71; O 1.63 -1.19 2.23; O -1.03 -2.01 2.11; O -1.06 2.68 1.45; O 1.71 2.21 -1.73; O -1.01 0.52 3.09; O -2.24 -0.75 -2.39; O 3.31 -0.40 -0.42; Ga -3.30 -0.10 -1.10", "its_own_atoms'_wavenumbers_cm⁻¹": [695, 632, 416], "highest_filled_Kohn–Sham_level,_where_it's_over_the_valence_edge_and_lies_at_the_defect,_from_the_conduction_edge_eV": {"r²SCAN": -1.31, "HSE06": -2.22, "DD-PBE0": -3.14, "HISS": -3.06, "HSE06, relaxed": -2.26}, "formation_energy_eV": {"r²SCAN": 3.86, "HSE06": 3.62, "DD-PBE0": 3.23, "HISS": 3.37, "HSE06, relaxed": 3.59}, "of_which_the_images'_correction_in_r²SCAN_eV": 0.09, "to_add_for_a_free_energy_eV": {"against": "1 bar of N₂ and 0.2 bar of O₂", "100 °C": -0.04}}], "between_the_charges'_forms_in_r²SCAN_Å": {"+1 and 0": 1.9, "+1 and −1": 1.7, "0 and −1": 0.4}, "levels_from_the_conduction_edge_eV": {"(+1/−1)": {"r²SCAN": -0.58, "HSE06": -0.74, "DD-PBE0": -1.16, "HISS": -1.17, "HSE06, relaxed": -0.76}, "(+1/0)": {"r²SCAN": -0.47, "HSE06": -0.5, "DD-PBE0": -0.95, "HISS": -1.09, "HSE06, relaxed": -0.51}, "(0/−1)": {"r²SCAN": -0.68, "HSE06": -0.99, "DD-PBE0": -1.37, "HISS": -1.25, "HSE06, relaxed": -1.02}}, "those_levels_over_the_valence_edge_eV": {"(+1/−1)": {"r²SCAN": 1.16, "HSE06": 2.03, "DD-PBE0": 2.55, "HISS": 2.55, "HSE06, relaxed": 2.06}, "(+1/0)": {"r²SCAN": 1.27, "HSE06": 2.27, "DD-PBE0": 2.76, "HISS": 2.63, "HSE06, relaxed": 2.32}, "(0/−1)": {"r²SCAN": 1.06, "HSE06": 1.78, "DD-PBE0": 2.34, "HISS": 2.47, "HSE06, relaxed": 1.8}}, "correlation_energy_U,_the_second_electron's_level_less_the_first's_eV": {"r²SCAN": -0.21, "HSE06": -0.49, "DD-PBE0": -0.42, "HISS": -0.16, "HSE06, relaxed": -0.52}, "stablest_of_these_charges_at_the_conduction_edge,_before_any_hop": {"r²SCAN": "−1", "HSE06": "−1", "DD-PBE0": "−1", "HISS": "−1", "HSE06, relaxed": "−1"}, "those_methods_agree_on_it": true, "formation_energy_of_this_site's_bare_vacancy,_before_any_settling_elsewhere,_by_charge_eV": {"+2": {"r²SCAN": 4.18, "HSE06": 4.47, "DD-PBE0": 5.33, "HISS": 5.63}, "0": {"r²SCAN": 2.97, "HSE06": 2.78, "DD-PBE0": 2.83, "HISS": 3.15, "HSE06, relaxed": 2.78}}, "energy_of_filling_it_from_½N₂,_with_electrons_at_the_conduction_edge_eV": {"from charge 0 to −1": {"r²SCAN": 0.89, "HSE06": 0.84, "DD-PBE0": 0.4, "HISS": 0.22, "HSE06, relaxed": 0.81}, "from charge +2 to −1": {"r²SCAN": -0.32, "HSE06": -0.85, "DD-PBE0": -2.1, "HISS": -2.25}}, "notes": ["At charge 0, the film doesn't go back once the defect is undone, but in r²SCAN stays 0.19 eV over where it began.", "At charge −1, the film doesn't go back once the defect is undone, but in r²SCAN stays 0.20 eV over where it began."], "note_on_the_runs": "A run of rough relaxations has up to four, with the time of all and the steps of the longest.", "run_times": ["rough r²SCAN relaxations of a search, in our DFT code, 42 runs (180 atoms): 111 to 2,739 s each on 4 vCPUs (AMD EPYC, Intel Xeon).", "relaxations with a learned potential, and not DFT, 2 runs (180 atoms): 6 to 7 s each on one shared H100.", "r²SCAN relaxation and single point, in our DFT code, 6 runs (180 atoms): 165 to 635 s each on 8 vCPUs (AMD EPYC, Intel Xeon).", "single points in HSE06, DD-PBE0, HISS, with the search for lower states, in our DFT code, 3 runs (180 atoms): 52 to 115 s each on one H100.", "HSE06 relaxation and single point, in our DFT code, 3 runs (180 atoms): 28 to 46 s each on one H100.", "r²SCAN force constants by finite differences, in our DFT code, 3 runs (180 atoms): 296 to 1,002 s each on 8 vCPUs (AMD EPYC, Intel Xeon).", "the molecule N₂ in each method, with its modes, in our DFT code (2 atoms): 189 s on 8 vCPUs (AMD EPYC).", "the molecule O₂ in each method, in our DFT code (2 atoms): 256 s on 8 vCPUs (AMD EPYC).", "rough r²SCAN relaxations of a search, in our DFT code (180 atoms): 55 s on 8 vCPUs (AMD EPYC).", "r²SCAN relaxation and single point, in our DFT code (180 atoms): 15 s on one H200.", "single points in HSE06, DD-PBE0, HISS, with the search for lower states, in our DFT code (180 atoms): 53 s on one H200.", "HSE06 relaxation and single point, in our DFT code (180 atoms): 26 s on one H200.", "single points in r²SCAN, HSE06, DD-PBE0, HISS, with the search for lower states, in our DFT code (180 atoms): 165 s on one H100.", "single points in HSE06, with the search for lower states, in our DFT code (180 atoms): 39 s on one H200."]}